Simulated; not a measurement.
{"formula": "Ba2RhHfO6", "space_group": "Fm-3m", "property": "plasma frequency and Fermi velocity", "method": {"name": "r²SCAN", "program": "The DFT code and BoltzTraP2 26.3.1", "known_error": "In our tests on 28 metals, its plasma frequencies missed the measured ones by 13% in the median and were mostly too high, most of all in the magnets Fe and FeSn, at 1.7 and 2.6 times the measured."}, "notes": ["BoltzTraP2 interpolated the bands from 145 irreducible k-points. The sums over the Fermi surface are at 300 K, without spin–orbit coupling. The plasma frequency is Drude's, unscreened. All electrons are taken to have one mean free path λ, which isn't calculated. Correlations that make electrons heavier are left out.", "These are the figures of the magnetic order that is given, and can change much with that order.", "The remaining notes are on the crystal's structure and ground state.", "Without a U, r²SCAN can turn an insulating oxide or halide with moments into a metal.", "The magnetic orders were compared without spin–orbit coupling, which is strong on Rh, and can change which is lowest.", "r²SCAN can give a metal moments that are too large, or that the real one lacks, and can choose the wrong order."], "caution": "The crystal's structure or ground state is in some doubt; see the notes after the results.", "values": {"plasma_frequency_eV": 1.77, "rms_fermi_velocity_1e5_m_per_s": 2.0, "resistivity_times_mean_free_path_1e-16_ohm_m2": 33.0, "spin_polarisation_of_current_percent": -100}, "structure": {"cell": {"a": 8.162}, "sites": [["Ba", "8c", 0.25, 0.25, 0.25], ["Rh", "4a", 0, 0, 0], ["Hf", "4b", 0.5, 0.5, 0.5], ["O", "24e", 0.2462, 0, 0]], "relaxed_in": "r²SCAN", "starting_structure": "a calculated one from the Alexandria database"}, "ground_state": {"method": "r²SCAN", "program": "dft", "energy_above_hull_meV_per_atom": 12, "magnetic_order": "ferromagnetic"}, "notes_on_the_results": {"notes": ["The mean plasma frequency is 0.00 eV for the majority spin and 1.77 eV for the minority spin, which add in squares. In these sums the two spins have 0.00 and 0.40 states per eV and atom. With one relaxation time, the current's spin polarisation is 100%, in favour of the minority spin.", "The remaining notes are on the crystal's structure and ground state.", "The Rh ions lie on a symmetry axis and, by a rough count from the net moment, may have their d level partly filled. Uniform strains that split it led to no clearly lower state, but no run started from a Jahn–Teller distortion that alternates from ion to ion. So r²SCAN could have missed a gap that needs such a distortion, or an order of the orbitals or charges."]}, "run_times": {"this_property": ["r²SCAN single point with band energies, 5 runs (10 atoms, 1,024 k-points, spin-polarised): from 9 s (bands at 29 k-points) to 31 s (bands at 320 k-points) on 16 vCPUs (AMD EPYC), summing to 94 s.", "BoltzTraP2, band interpolation and Boltzmann transport, 3 runs (10 atoms, 5 bands): from 3 s (145 irreducible k-points) to 4 s (72 irreducible k-points) on 4 vCPUs (Intel Xeon), summing to 11 s.", "Together these used 26 vCPU-minutes."]}}